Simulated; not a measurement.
{"formula": "Rb2Au2ZrSe4", "space_group": "C222", "property": "orbital make-up of the electronic states", "method": {"name": "r²SCAN+rVV10, with Löwdin's projections of the states", "program": "our DFT code", "known_error": "In our tests on 61 crystals, our DFT code and VASP agreed within 0.05 eV on a centre and 1 point on a share nine times in ten, but another choice of orbitals often changes a share by 10 to 60% of itself, and typically moves a centre by 0.1 eV, or by 0.3 for an early metal's d and 0.7 for a metal's p."}, "notes": ["Our DFT code projects the states on free atoms' orbitals, made orthogonal by Löwdin's method, and our own script averages over energy, so counts and shares are approximate.", "A shell's centre is the mean energy of the middle 80% of its filled states, over all its element's atoms, and its marks are the means around their 10% and 90% points. Its count includes its share of the bonds, so a formally empty shell has one too.", "Energies are from the valence-band top, and states are counted down to −12 eV, or −17 for Rb 4p, Zr 4d and Se 4p. A shell may have gaps between its marks, so its centre is a mean and needn't be a level. Weight in a distant band can pull a mark far out, and the centre too.", "The shares of the highest filled and the lowest empty state are means over any states that are degenerate with them. Those within 0.3 eV can differ, since a flatter band nearby can outweigh that state.", "These states are calculated without spin–orbit coupling, which would split Au 5d, Rb 4p and Se 4p.", "The remaining notes are on the crystal's structure and ground state.", "The gap in r²SCAN+rVV10 is typically 20 to 30% too narrow, by our tests."], "caution": "Some of these results are doubtful; see the notes after them.", "values": {"filled_shells": {"Rb 4p": {"electrons_per_atom": 6.0, "centre_eV": -11.19, "lower_mark_eV": -11.3, "upper_mark_eV": -11.1}, "Au 5d": {"electrons_per_atom": 9.6, "centre_eV": -3.54, "lower_mark_eV": -4.8, "upper_mark_eV": -1.2}, "Zr 4d": {"electrons_per_atom": 3.0, "centre_eV": null, "lower_mark_eV": null, "upper_mark_eV": -0.9}, "Se 4p": {"electrons_per_atom": 4.7, "centre_eV": -2.6, "lower_mark_eV": -4.9, "upper_mark_eV": -0.6}}, "shares_within_0.3_eV_of_the_valence_band_top_percent": {"Se 4p": 67, "Au 5d": 26, "Zr 4d": 4, "the rest": 4}, "shares_within_0.3_eV_of_the_conduction_band_bottom_percent": {"Se 4p": 18, "Zr 4d": 5, "Au 5d": 2, "the rest": 75}, "shares_of_the_highest_filled_state_percent": {"Se 4p": 69, "Au 5d": 27, "the rest": 3}, "shares_of_the_lowest_empty_state_percent": {"Se 4p": 16, "Au 5d": 1, "Zr 4d": 1, "the rest": 82}}, "structure": {"cell": {"a": 6.111, "b": 13.779, "c": 6.105}, "sites": [["Rb", "4k", 0.25, 0.25, 0.2643], ["Au", "2a", 0, 0, 0], ["Au", "2c", 0.5, 0, 0.5], ["Zr", "2b", 0, 0.5, 0], ["Se", "8l", 0.2394, 0.3895, 0.7617]], "relaxed_in": "r²SCAN+rVV10", "starting_structure": "a calculated one from the Open Quantum Materials Database"}, "ground_state": {"method": "r²SCAN+rVV10", "program": "our DFT code", "energy_above_hull_meV_per_atom": 46, "magnetic_order": "none"}, "notes_on_the_results": {"notes": ["Part of Zr 4d lies far down, among the s bands, which pull its lower mark down to −8.3 eV, and can pull its centre too, which comes out at −2.66 eV, so neither is given as a value.", "The highest energy at which Rb 4p holds most of the states is −11.05 eV, and the next band begins 5.45 eV above that.", "The rest of the states lies in shells that aren't named, such as most elements' outer s, or in no orbital, as between the atoms. At the conduction-band bottom it is so large that the named shells are a poor description. Most metals' empty p shells aren't projected on, so their neighbours' counts and shares take in part of that weight."]}, "run_times": {"this_property": ["Our DFT code, r²SCAN+rVV10 single point with density of states (9 atoms, 100 k-points, 900-point k-mesh for the density of states): 44 s on 16 vCPUs (AMD EPYC)."]}}